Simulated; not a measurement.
{"title": "Selective deposition: a molecule's loss from a full layer of Hacac [acetylacetone (enol)] on amorphous TiO₂ with 4.1 OH per nm², by H₂ [hydrogen]", "notation": "A star marks what is bound to the surface. Where an atom or a bond is called the face's, it may be the layer's.", "scope": "Only a few sorts of loss were searched, and “the by-product” is whatever leaves the layer. No other isomer of what leaves was searched.", "series": [{"series": "Selective deposition: a molecule's loss from a layer of Hacac [acetylacetone (enol)] on each surface, by H₂ [hydrogen]", "what_changes": "the surface"}, {"series": "Selective deposition: a molecule's loss from a layer of each inhibitor on amorphous TiO₂ with 4.1 OH per nm², by H₂ [hydrogen]", "what_changes": "the inhibitor"}, {"series": "Selective deposition: a molecule's loss from a layer of Hacac [acetylacetone (enol)] on amorphous TiO₂ with 4.1 OH per nm², by each co-reactant", "what_changes": "the co-reactant"}], "method": {"slab": "The slab is a free film of fixed area, which a learned potential quenched from the melt and r²SCAN+rVV10 relaxed. Its lower part is held, and its back is bare. r²SCAN+rVV10 chose the places of three split water molecules on top, and found none of the potential's annealed forms lower. It carries a layer of C₅H₇O₂ from Hacac, held by O–Ti bonds, in place of some of the face's OH (Hacac + OH* → C₅H₇O₂* + H₂O), with 3 in the cell, or 2.0 per nm². Learned potentials proposed that packing, and it's full by our own criterion. For each sort of loss up to three molecules were tried, from the half that the potential finds better held (or the nearest pairs, for a disulfide), and the easiest is given. A weaker one may go sooner, and the last ones later. For this record DFT relaxed all but the 47 held atoms of the slab's 153 (Ti₃₆C₁₅H₂₄O₇₈), in a periodic cell of 13.00 by 13.00 Å at 120° (1.46 nm²) that is 30 Å high.", "dft": "Plane-wave PAW DFT, with a cutoff of 540 eV (around which the plane waves fade out), the Γ point alone, Gaussian smearing of 0.01 eV and a dipole correction. Each gas is one molecule in a box, at the same cutoff. Structures were converged on r²SCAN+rVV10's own forces, to 0.03 eV/Å unless a doubt says otherwise, by our optimiser, in which a learned potential only chooses the next point. Each energy is then a single point with a search for lower electronic states, magnetic ones included. The values in HSE06-D3(BJ), optB88-vdW, rev-vdW-DF2 and ωB97M-V are such single points on r²SCAN+rVV10's structures, and not those methods' own minima or saddles.", "search_for_poses": "The bound state is the lowest unreacted one that the searches for reactions met, so only places near the reacting sites were tried.", "search_for_reactions": "The sorts of reaction were chosen by rule, from the molecule's groups and the face's sites. Each was searched with the potential PET-MAD (PET-MAD-S 1.6, learned from r²SCAN without spin), with D3(BJ) added, from many docked starts at a few sites of each kind, by climbing from half-made bonds and by driving them. DFT followed the likeliest paths of the likeliest sorts, going by their tops and by how firmly their products are held. A product is its own path's, and a lower one may lie at another site. A saddle has a negative curvature in DFT, and was followed down on both sides. No barrier was searched for between the gas, the bound state and a path's own start. A lower path, or another reaction altogether, may exist.", "warnings": "The optimiser's points go through the program's interface for dynamics, which can warn of a trajectory's energy whenever the search jumps to an unrelated structure. A real change of electronic state at a given structure shows against its single point, and is then listed as a doubt.", "states": "All of these are r²SCAN+rVV10's, unless a key names another method. An atom's number is its place in the cell, and a bonded neighbour is any atom within about 1.3 times the sum of the covalent radii, which at a saddle can be a mere contact. Energies count from the surface before the step, with any arriving gas far away. An imaginary wavenumber is from DFT's curvature along a direction that the optimiser's model gave, so its size is a lower limit. A slab's gap and edges are those of the whole thin slab at its k-points, surface states and underside included, so they aren't the material's own. Where a molecule has no bound empty level, its LUMO is a state of its box. The dipole is the whole cell's, and is positive where its positive end is on top. Lists of vibrations hold the other atoms still, and so can give a smaller imaginary one. Positions are those of the molecule and the atoms that hold it, with the vacuum along +z."}, "known_errors": ["This method's transition states missed our check against measurements: r²SCAN+rVV10 put 18 of 19, mostly of small molecules on silicon and metals, lower against the gas than experiments do, and was off by 0.38 eV on average (76% of their mean size, or 3.7 decades in a rate at 250 °C), and rev-vdW-DF2 by 0.30 eV (59%). A second check judged r²SCAN+rVV10's mean errors by pass marks that we fixed beforehand. Its measurements are mostly of small molecules, and its desorptions mostly of weakly bound ones, near 200 K. The 55 free-energy barriers to desorption from metals were 22% off, mostly too high, which passes, but is no better than guessing one value for all (rev-vdW-DF2 was 30% off, mostly too low, and misses). Without Au and Ag r²SCAN+rVV10's error is 32%, which would miss. The 31 on bare oxides and graphite were 18% off, which passes (rev-vdW-DF2 was 29% off, and misses). The 20 prefactors of desorption were 1.5 decades off, mostly too high, which only just passes, but is no better than guessing one value for all. The 16 free-energy barriers to a first reaction on metals were 26% off, mostly too low, which misses (rev-vdW-DF2 was 26% off, mostly too low, and misses). The 14 free-energy barriers to a layer's decomposition on metals were 51% off, mostly too high, which misses, and is no better than guessing one value for all (rev-vdW-DF2 was 50% off, and misses). The worst was four times too high, in a perfect layer that left its fragments no free site, and 3 more layers gave no value. The 10 chances that a precursor reacts at a collision were 4.2 decades off, too high in 8, which misses, and is no better than guessing one value for all (rev-vdW-DF2 was 4.0 decades off, too high in 8, and misses). About half of those references are our estimates from the dose that saturates a face, whereas the calculation is for its best site. The 12 chances that H₂ or CH₄ reacts at a collision with a metal were 1.6 decades off, too high in 12, which passes (rev-vdW-DF2 was 1.0 decades off, too high in 10, and passes). The 43 full layers' densities were 27% off, which misses. On metals the outcome was right for 42 of 43 molecules that react on heating, and 18 of 27 that leave whole, which misses. Another 5 of its slowest cases hadn't ended. No rate was checked for a precursor of Mo, Ru or Hf, on a native oxide, or for any precursor on a layer.", "Outside the rates, energies are electronic ones, extrapolated to no smearing, with no zero-point, thermal or entropy terms and no spin–orbit coupling. They hold for this slab and coverage, and the slab's size wasn't varied for this case.", "The layer is one small, perfect patch, and its neighbours' rearranging adds noise to every energy. A molecule beside a gap, a step or an earlier loss may go much sooner. One that has made further bonds to the face or to its neighbours, which this layer leaves out, may go much later.", "These are calculated steps on ideal slabs, and no forecast of whether or where a film grows, even where the methods agree. A rule that we built on such steps called 22 of 50 published cases of selective deposition rightly (44%), where always saying “no selectivity” gets 25."], "doubts": ["Some of these results are doubtful; see the notes after them."], "binding": {"value": {"quantity": "adsorption energy, which is negative where it binds. With its sign turned it's the barrier to desorption, if none lies in the way of adsorption", "eV": {"r²SCAN+rVV10": -0.13, "HSE06-D3(BJ)": -0.15, "optB88-vdW": -0.17, "rev-vdW-DF2": -0.12, "ωB97M-V": -0.16}, "agreement": "The slab's 5 methods with dispersion agree on the sign, and span 0.05 eV, or 38% of r²SCAN+rVV10's value."}, "held_by": "no bond or hydrogen bond, going by distances", "shortest_distances_Å": {"its H to the face's Ti": 3.17}, "states": {"the surface alone": {"bonded_neighbours_Å": {"Ti82": "O93 1.77, O92 1.85, O86 1.86, O83 2.03, O42 2.04", "Ti94": "O62 1.80, O74 1.84, O53 1.89, O92 1.90, O83 2.03"}, "bader_charges_e": {"Ti82": 2.29, "Ti94": 2.27}, "gap_eV": {"r²SCAN+rVV10": 2.65, "HSE06-D3(BJ)": 3.59}, "band_edges_from_the_vacuum_eV": {"r²SCAN+rVV10": {"highest_filled": -5.47, "lowest_empty": -2.82}, "HSE06-D3(BJ)": {"highest_filled": -5.94, "lowest_empty": -2.35}}, "dipole_e_Å": 1.78}, "the free molecule": {"bonded_neighbours_Å": {"H154": "H155 0.74", "H155": "H154 0.74"}, "bader_charges_e": {"H154": 0.0, "H155": 0.0}, "homo_lumo_gap_eV": {"r²SCAN+rVV10": 10.91, "HSE06-D3(BJ)": 11.49}}, "the bound molecule": {"bonded_neighbours_Å": {"Ti82": "O93 1.77, O92 1.84, O86 1.86, O83 2.03, O42 2.04", "Ti94": "O62 1.80, O74 1.83, O53 1.89, O92 1.90, O83 2.03", "H154": "H155 0.75", "H155": "H154 0.75"}, "bader_charges_e": {"Ti82": 2.29, "Ti94": 2.27, "H154": 0.02, "H155": -0.02, "sum over the atoms from the gas": 0.0}, "gap_eV": {"r²SCAN+rVV10": 2.65, "HSE06-D3(BJ)": 3.59}, "dipole_e_Å": 1.78}}, "vibrations": {"method": "r²SCAN+rVV10, harmonic, with imaginary wavenumbers written as negative", "moving_atoms": "H2", "zero_point_energy_less_the_reactants_eV": 0.07, "wavenumbers_per_cm": [4350, 362, 244, 228, 163, 155]}, "positions_Å": "O42 1.86 13.99 14.15; O53 -1.86 16.83 12.27; O62 -3.32 15.33 14.23; O74 -2.12 18.08 14.37; Ti82 0.88 15.57 14.98; O83 -0.27 15.19 13.35; O86 1.42 14.67 16.52; O92 -0.66 16.38 15.59; O93 2.04 16.91 14.93; Ti94 -1.81 16.30 14.08; H154 -1.47 13.16 15.50; H155 -1.34 13.61 16.08"}, "reactions": [{"sort": "the group's replacement by the co-reactant", "equation": "C₅H₇O₂* + H₂ → Hacac + H*", "reacting_bonds": {"where_the_path's_search_began": "at a Ti atom bonded to six O, for the second molecule that was tried", "bonds_to_form": ["H155–O132", "H154–Ti100"], "bonds_to_break": ["H154–H155"], "bonds_free_to_break_or_stay": ["O128–Ti100", "O132–Ti100"]}, "outcome": "One saddle was found on the path.", "values": [{"quantity": "barrier, from the bound molecule to the highest saddle", "eV": {"r²SCAN+rVV10": 1.64, "HSE06-D3(BJ)": 1.58, "optB88-vdW": 1.65, "rev-vdW-DF2": 1.56, "ωB97M-V": 1.84}, "agreement": "The slab's 5 methods with dispersion span 0.28 eV, or 17% of r²SCAN+rVV10's value."}, {"quantity": "energy of the highest saddle, from the reactants apart", "eV": {"r²SCAN+rVV10": 1.5, "HSE06-D3(BJ)": 1.43, "optB88-vdW": 1.48, "rev-vdW-DF2": 1.44, "ωB97M-V": 1.68}, "agreement": "The slab's 5 methods with dispersion agree on the sign, and span 0.25 eV, or 17% of r²SCAN+rVV10's value."}, {"quantity": "reaction energy with all the products on the surface, from the reactants apart", "eV": {"r²SCAN+rVV10": 1.48, "HSE06-D3(BJ)": 1.36, "optB88-vdW": 1.47, "rev-vdW-DF2": 1.43, "ωB97M-V": 1.53}, "agreement": "The slab's 5 methods with dispersion agree on the sign, and span 0.17 eV, or 11% of r²SCAN+rVV10's value."}, {"quantity": "reaction energy with the by-product in the gas, from the reactants apart", "eV": {"r²SCAN+rVV10": 2.29, "HSE06-D3(BJ)": 2.12, "optB88-vdW": 2.37, "rev-vdW-DF2": 2.09, "ωB97M-V": 2.17}, "agreement": "The slab's 5 methods with dispersion agree on the sign, and span 0.28 eV, or 12% of r²SCAN+rVV10's value."}, {"quantity": "desorption energy of the by-product, which includes the surface's relaxation afterwards, with no barrier searched for", "eV": {"r²SCAN+rVV10": 0.81, "HSE06-D3(BJ)": 0.76, "optB88-vdW": 0.9, "rev-vdW-DF2": 0.65, "ωB97M-V": 0.63}, "agreement": "The slab's 5 methods with dispersion agree on the sign, and span 0.27 eV, or 33% of r²SCAN+rVV10's value."}], "states": [{"state": "the path's start", "is": "a minimum", "energy_eV": -0.07, "lengths_Å": {"H155–O132": 4.86, "H154–Ti100": 6.02, "H154–H155": 0.74, "O128–Ti100": 2.08, "O132–Ti100": 1.96}}, {"state": "the saddle", "is": "a saddle", "energy_eV": 1.5, "lengths_Å": {"H155–O132": 1.22, "H154–Ti100": 1.83, "H154–H155": 0.98, "O128–Ti100": 2.01, "O132–Ti100": 3.22}, "angles_deg": {"H154–H155–O132": 171, "Ti100–O132–H155": 31, "H155–H154–Ti100": 103, "O128–Ti100–H154": 77, "O132–Ti100–H154": 41}, "imaginary_wavenumber_per_cm": 550, "bonded_neighbours_Å": {"Ti100": "H154 1.83, O11 1.83, O71 1.88, O89 1.91, O128 2.01, O50 2.11", "O128": "C127 1.27, Ti100 2.01", "O132": "H155 1.22, C130 1.27", "H154": "H155 0.98, Ti100 1.83", "H155": "H154 0.98, O132 1.22"}, "bader_charges_e": {"Ti100": 2.3, "O128": -1.22, "O132": -1.16, "H154": -0.4, "H155": 0.45}, "gap_eV": {"r²SCAN+rVV10": 2.6, "HSE06-D3(BJ)": 3.54}, "dipole_e_Å": 1.71}, {"state": "the path's end", "is": "a minimum", "energy_eV": 1.48, "lengths_Å": {"H155–O132": 1.06, "H154–Ti100": 1.77, "H154–H155": 1.2, "O128–Ti100": 2.05, "O132–Ti100": 3.29}, "bonded_neighbours_Å": {"Ti100": "H154 1.77, O11 1.83, O71 1.88, O89 1.90, O128 2.05, O50 2.16", "O128": "C127 1.26, Ti100 2.05", "O132": "H155 1.06, C130 1.29", "H154": "Ti100 1.77", "H155": "O132 1.06"}, "bader_charges_e": {"Ti100": 2.28, "O128": -1.22, "O132": -1.18, "H154": -0.45, "H155": 0.55}, "gap_eV": {"r²SCAN+rVV10": 2.69, "HSE06-D3(BJ)": 3.69}, "dipole_e_Å": 1.8}, {"state": "the surface after the step", "is": "a minimum", "lengths_Å": {"H154–Ti100": 1.72}, "bonded_neighbours_Å": {"Ti100": "H154 1.72, O11 1.76, O71 1.87, O89 1.91, O50 2.10", "H154": "Ti100 1.72"}, "bader_charges_e": {"Ti100": 2.21, "H154": -0.47}, "gap_eV": {"r²SCAN+rVV10": 2.44, "HSE06-D3(BJ)": 3.5}, "band_edges_from_the_vacuum_eV": {"r²SCAN+rVV10": {"highest_filled": -5.74, "lowest_empty": -3.3}, "HSE06-D3(BJ)": {"highest_filled": -6.33, "lowest_empty": -2.83}}, "dipole_e_Å": 1.39}, {"state": "the leaving gas", "is": "a molecule of C₅H₈O₂", "lengths_Å": {"H155–O132": 1.03}, "bonded_neighbours_Å": {"O128": "C127 1.25", "O132": "H155 1.03, C130 1.31", "H155": "O132 1.03"}, "bader_charges_e": {"O128": -1.2, "O132": -1.2, "H155": 0.64}, "homo_lumo_gap_eV": {"r²SCAN+rVV10": 4.08, "HSE06-D3(BJ)": 4.96}}], "vibrations_at_its_top": {"method": "r²SCAN+rVV10, harmonic, with imaginary wavenumbers written as negative", "moving_atoms": "C5H9O2", "zero_point_energy_less_the_reactants_eV": 0.11, "wavenumbers_per_cm": [3175, 3135, 3134, 3098, 3087, 3024, 3011, 1825, 1585, 1579, 1560, 1496, 1471, 1465, 1453, 1438, 1379, 1369, 1317, 1246, 1230, 1073, 1045, 1039, 1033, 1020, 953, 922, 791, 721, 681, 651, 568, 529, 427, 388, 271, 197, 175, 166, 155, 133, 114, 94, 57, 54, 37, -554]}, "positions_Å": {"the saddle": "O11 -1.17 9.05 13.88; O50 0.53 6.89 13.90; O71 -1.69 6.94 15.53; O89 1.44 8.92 15.25; Ti100 -0.34 8.23 15.29; C126 0.02 6.37 19.07; C127 -0.69 7.40 18.24; O128 -0.02 7.82 17.23; C129 -1.99 7.75 18.58; C130 -2.88 8.66 17.98; C131 -4.33 8.59 18.35; O132 -2.61 9.57 17.13; H133 1.09 6.57 19.08; H134 -0.12 5.39 18.60; H135 -0.37 6.32 20.09; H136 -2.41 7.18 19.40; H137 -4.76 9.59 18.39; H138 -4.86 8.04 17.56; H139 -4.49 8.07 19.30; H154 -0.70 9.83 16.10; H155 -1.51 9.65 16.61", "the surface after the step": "O11 -1.16 9.18 13.99; O50 0.56 6.84 13.88; O71 -1.62 6.89 15.56; O89 1.45 8.85 15.35; Ti100 -0.34 8.20 15.21; H154 -0.59 8.88 16.76"}}], "rates": {"about": "Rates are by transition-state theory, from each named method's energies on r²SCAN+rVV10's structures, with a value for each temperature. The spread is the range of the methods' logarithms. rev-vdW-DF2 and optB88-vdW are close kin, so their agreement shows little. Gases are ideal, with their translation, rigid rotation, symmetry number and spin. Calculated vibrations are r²SCAN+rVV10's harmonic ones, of the whole molecule and of the surface's light atoms that it engages. A small imaginary one counts as real, and any under 50 cm⁻¹ is raised to that. Every site is taken to cover 0.2 nm², to match the calculated one, to ignore its neighbours and to trap each molecule that strikes it while it's empty. Desorption follows from that by detailed balance. “At once” marks a constant over kT/h, about 10¹³ s⁻¹, where this theory fails and no spread is given. A reaction's rate is how fast an unreacted site is converted for good, if that were its only reaction. A layer's group that leaves as a molecule counts as lost only once it's in the gas. The rate includes the wait for a molecule, so it can't exceed the collisions, and methods that all reach that limit may still differ on the barrier. Tunnelling, other conformers and a weakly bound molecule's free gliding are left out, so the spread isn't the whole error. These are single steps on an ideal face, and not rates of growth.", "celsius": [150, 250, 350, 450], "gas_pressure_Pa": 10, "log10_collisions_with_a_site_per_second": [5.3, 5.2, 5.2, 5.1], "the_whole_molecule": {"vibrations": "calculated", "entropy_of_adsorption_J_per_mol_K_at_250_C_and_1_bar": -83, "desorption": {"log10_prefactor_per_second_at_250_C": 13.3, "arrhenius_activation_energy_eV_at_250_C": {"r²SCAN+rVV10": 0.04, "optB88-vdW": 0.07, "HSE06-D3(BJ)": 0.06, "ωB97M-V": 0.07}, "log10_rate_constant_per_second": {"r²SCAN+rVV10": [12.9, 13.0, 13.0, 13.1], "rev-vdW-DF2": ["at once", "at once", "at once", 13.1], "optB88-vdW": [12.4, 12.6, 12.7, 12.8], "HSE06-D3(BJ)": [12.6, 12.8, 12.8, 12.9], "ωB97M-V": [12.5, 12.7, 12.8, 12.8], "spread": [null, null, null, 0.3]}}, "log10_share_of_sites_taken_if_it_did_not_react": {"r²SCAN+rVV10": [-7.6, -7.8, -7.9, -7.9], "rev-vdW-DF2": [-7.8, -7.9, -8.0, -8.0], "optB88-vdW": [-7.2, -7.4, -7.6, -7.7], "HSE06-D3(BJ)": [-7.3, -7.6, -7.7, -7.7], "ωB97M-V": [-7.2, -7.5, -7.6, -7.7], "spread": [0.6, 0.5, 0.4, 0.3]}}, "reactions": [{"equation": "C₅H₇O₂* + H₂ → Hacac + H*", "vibrations": "calculated", "over_its_transition_state_from_the_bound_molecule": {"log10_prefactor_per_second_at_250_C": 11.3, "arrhenius_activation_energy_eV_at_250_C": {"r²SCAN+rVV10": 1.6, "rev-vdW-DF2": 1.53, "optB88-vdW": 1.62, "HSE06-D3(BJ)": 1.55, "ωB97M-V": 1.81}, "log10_rate_constant_per_second": {"r²SCAN+rVV10": [-7.8, -4.1, -1.7, 0.1], "rev-vdW-DF2": [-6.9, -3.4, -1.1, 0.6], "optB88-vdW": [-8.0, -4.3, -1.8, 0.0], "HSE06-D3(BJ)": [-7.2, -3.6, -1.2, 0.5], "ωB97M-V": [-10.3, -6.1, -3.4, -1.3], "spread": [3.4, 2.7, 2.3, 1.9]}}, "log10_reverse_rate_constant_per_second": {"r²SCAN+rVV10": ["at once", "at once", "at once", "at once"], "rev-vdW-DF2": ["at once", "at once", "at once", "at once"], "optB88-vdW": ["at once", "at once", "at once", "at once"], "HSE06-D3(BJ)": [12.9, 13.0, 13.0, 13.0], "ωB97M-V": [12.0, 12.2, 12.4, 12.5]}, "desorption_of_its_by_product": {"log10_prefactor_per_second_at_250_C": 18.1, "arrhenius_activation_energy_eV_at_250_C": {"r²SCAN+rVV10": 0.72, "rev-vdW-DF2": 0.56, "optB88-vdW": 0.81, "HSE06-D3(BJ)": 0.67, "ωB97M-V": 0.55}, "log10_rate_constant_per_second": {"r²SCAN+rVV10": [9.6, 11.2, 12.3, 13.1], "rev-vdW-DF2": [11.4, 12.7, "at once", "at once"], "optB88-vdW": [8.5, 10.3, 11.6, 12.4], "HSE06-D3(BJ)": [10.1, 11.6, 12.7, "at once"], "ωB97M-V": [11.6, 12.9, "at once", "at once"], "spread": [3.1, 2.6, null, null]}}, "log10_chance_that_a_colliding_molecule_reacts_before_it_leaves": {"r²SCAN+rVV10": [-24.6, -19.3, -15.8, -13.5], "rev-vdW-DF2": [-22.2, -17.6, -14.7, -12.9], "optB88-vdW": [-25.6, -20.1, -16.5, -13.9], "HSE06-D3(BJ)": [-22.6, -17.7, -14.6, -12.6], "ωB97M-V": [-23.3, -18.9, -16.1, -14.2], "spread": [3.4, 2.5, 1.9, 1.6]}, "log10_rate_per_site_per_second": {"r²SCAN+rVV10": [-19.3, -14.1, -10.7, -8.3], "rev-vdW-DF2": [-17.0, -12.3, -9.6, -7.7], "optB88-vdW": [-20.4, -14.9, -11.3, -8.8], "HSE06-D3(BJ)": [-17.3, -12.5, -9.4, -7.4], "ωB97M-V": [-18.1, -13.7, -11.0, -9.0], "spread": [3.4, 2.6, 1.9, 1.6]}}]}, "notes_on_the_results": {"doubts": ["This is one patch of 1.5 nm² of one glass, whose sites differ from each other and from other patches'. It has a hollow about 5 Å deep. In r²SCAN+rVV10 its three water molecules gain 1.35, 1.05 and 0.44 eV in turn, so the last is too weakly bound to stay even in moist air, and the second would probably desorb in a hot, dry reactor.", "The layer is crowded, in that its weakest molecule gains 1.0 eV less than a lone one in r²SCAN+rVV10. Any one molecule's loss can relieve that, so a fast loss may only thin the layer."]}, "run_times": ["r²SCAN+rVV10 relaxation, with the learned potential PET-MAD choosing the steps, 5 runs (140 to 155 atoms): 62 to 574 s each on 16 vCPUs (AMD EPYC, Intel Xeon).", "r²SCAN+rVV10 single point, with a search for lower electronic states, 8 runs (140 to 155 atoms): 109 to 471 s each on 16 vCPUs (AMD EPYC, Intel Xeon).", "r²SCAN+rVV10 relaxation of a molecule in the DFT code, with the learned potential PET-MAD choosing the steps, 2 runs (2 to 15 atoms): 13 to 30 s each on 8 vCPUs (AMD EPYC).", "r²SCAN+rVV10 single point of a molecule in the DFT code, with a search for lower electronic states, 2 runs (2 to 15 atoms): 18 to 30 s each on 8 vCPUs (AMD EPYC).", "search for the step's paths with the learned potential PET-MAD and D3(BJ) (155 atoms): 4,508 s on 32 vCPUs (Intel Xeon).", "r²SCAN+rVV10 search for saddles and their ends in the DFT code, with the learned potential PET-MAD choosing the steps (155 atoms): 3,523 s on 16 vCPUs (Intel Xeon).", "anneals by molecular dynamics, and relaxations with a learned potential, and not DFT (140 atoms): 37 s on one shared H100.", "rev-vdW-DF2 single point of a molecule in the DFT code, with a search for lower electronic states, 2 runs (2 to 15 atoms): 10 to 78 s each on 8 vCPUs (AMD EPYC, Intel Xeon).", "optB88-vdW single point of a molecule in the DFT code, with a search for lower electronic states, 2 runs (2 to 15 atoms): 10 to 78 s each on 8 vCPUs (AMD EPYC, Intel Xeon).", "HSE06-D3(BJ) single point of a molecule in the DFT code, with a search for lower electronic states, 2 runs (2 to 15 atoms): 9 to 85 s each on 8 vCPUs (AMD EPYC, Intel Xeon).", "ωB97M-V single point of a molecule in the DFT code, with a search for lower electronic states, 2 runs (2 to 15 atoms): 25 to 178 s each on 8 vCPUs (AMD EPYC, Intel Xeon).", "rev-vdW-DF2 single point, with a search for lower electronic states (153 atoms): 610 s on 16 vCPUs (Intel Xeon).", "optB88-vdW single point, with a search for lower electronic states (153 atoms): 198 s on 16 vCPUs (Intel Xeon).", "HSE06-D3(BJ) single point, with a search for lower electronic states (153 atoms): 26 s on one H100.", "ωB97M-V single point, with a search for lower electronic states (153 atoms): 52 s on one H100.", "rev-vdW-DF2 single points on 4 structures in the DFT code, with a search for lower electronic states (155 atoms): 344 s on 16 vCPUs (Intel Xeon).", "optB88-vdW single points on 4 structures in the DFT code, with a search for lower electronic states (155 atoms): 410 s on 16 vCPUs (Intel Xeon).", "HSE06-D3(BJ) single points on 4 structures in the DFT code, with a search for lower electronic states (155 atoms): 83 s on one H100.", "ωB97M-V single points on 4 structures in the DFT code, with a search for lower electronic states (155 atoms): 201 s on one H100.", "r²SCAN+rVV10 force constants by finite differences in the DFT code, 7 runs (140 to 155 atoms): 378 to 3,860 s each on 16 vCPUs (AMD EPYC, Intel Xeon).", "r²SCAN+rVV10 force constants by finite differences in the DFT code, 2 runs (2 to 15 atoms): 25 to 972 s each on 8 vCPUs (AMD EPYC, Intel Xeon)."]}